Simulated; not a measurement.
{"formula": "LaMg16Al12", "space_group": "R3m", "property": "orbital make-up of the electronic states", "method": {"name": "r²SCAN, with Löwdin's projections of the states", "program": "our DFT code", "known_error": "In our tests on 61 crystals, our DFT code and VASP agreed within 0.05 eV on a centre and 1 point on a share nine times in ten, but another choice of orbitals often changes a share by 10 to 60% of itself, and typically moves a centre by 0.1 eV, or by 0.3 for an early metal's d and 0.7 for a metal's p."}, "notes": ["Our DFT code projects the states on free atoms' orbitals, made orthogonal by Löwdin's method, and our own script averages over energy, so counts and shares are approximate.", "A shell's centre is the mean energy of the middle 80% of its filled states, over all its element's atoms, and its marks are the means around their 10% and 90% points. Its count includes its share of the bonds, so a formally empty shell has one too.", "Energies are from the Fermi level, and states are counted down to −12 eV, or −17 for La 5d and Al 3p. A shell may have gaps between its marks, so its centre is a mean and needn't be a level. Weight in a distant band can pull a mark far out, and the centre too.", "Densities of states are of both spins, and are converged to about 5%, except beside narrow peaks and in dips. Those at the Fermi level are averaged over about 0.1 eV, so beside a steep edge they take in its tail.", "The d shell of La is wide enough to take in part of the neighbours' states, so its weight in the filled states and at the Fermi level can be too high.", "The f shell of La is empty in the free atom, so its count is mixed in from other states, and its weight in the filled states and at the Fermi level depends much on the projection."], "caution": "Some of these results are doubtful; see the notes after them.", "values": {"filled_shells": {"La 5d": {"electrons_per_atom": 3.1, "centre_eV": -2.23, "lower_mark_eV": -5.6, "upper_mark_eV": -0.4}, "La 4f": {"electrons_per_atom": 0.1, "centre_eV": -1.46, "lower_mark_eV": -3.9, "upper_mark_eV": -0.2}, "Al 3p": {"electrons_per_atom": 2.9, "centre_eV": -3.13, "lower_mark_eV": -6.4, "upper_mark_eV": -0.9}}, "states_at_the_fermi_level_per_eV_per_atom": 0.3, "mean_states_per_eV_per_atom_in_ranges_from_the_fermi_level": {"−1.5 to 0 eV": 0.35, "−0.3 to 0 eV": 0.31, "0 to 0.3 eV": 0.4, "0 to 1.5 eV": 0.46}, "shares_at_the_fermi_level_percent": {"Al 3p": 36, "La 5d": 9, "La 4f": 1, "the rest": 54}, "states_at_the_fermi_level_per_eV_per_atom_of_its_element": {"La 5d": 0.76, "La 4f": 0.097, "Al 3p": 0.27}}, "structure": {"cell": {"a": 15.052, "c": 8.977}, "sites": [["La", "3a", 0, 0, 0.0008], ["Mg", "3a", 0, 0, 0.3797], ["Mg", "9b", 0.1337, 0.8663, 0.9242], ["Mg", "9b", 0.2186, 0.7814, 0.1567], ["Mg", "9b", 0.2222, 0.7778, 0.5381], ["Mg", "18c", 0.0062, 0.3072, 0.6799], ["Al", "9b", 0.0615, 0.9385, 0.6814], ["Al", "9b", 0.1207, 0.8793, 0.4405], ["Al", "18c", 0.1506, 0.4817, 0.8584]], "relaxed_in": "r²SCAN", "starting_structure": "a calculated one from the Alexandria database"}, "ground_state": {"method": "r²SCAN", "program": "our DFT code", "energy_above_hull_meV_per_atom": 18, "magnetic_order": "none"}, "notes_on_the_results": {"notes": ["Within 1.5 eV of the Fermi level the density of states, per eV and atom and averaged over about 0.1 eV, is highest (0.53) at +1.30 eV. Within 1.5 eV of the Fermi level it is lowest (0.27) at −0.70 eV.", "The rest of the states lies in shells that aren't named, such as most elements' outer s, or in no orbital, as between the atoms. At the Fermi level it is so large that the named shells are a poor description. Most metals' empty p shells aren't projected on, so their neighbours' counts and shares take in part of that weight.", "The remaining notes are on the crystal's structure and ground state.", "Another structure of this formula, one from the Materials Project in space group I-43m, lies 6 meV per atom below the crystal."]}, "run_times": {"this_property": ["Our DFT code, r²SCAN single point with density of states (29 atoms, 5×5×5 k-mesh, 9×9×9 k-mesh for the density of states): 3.2 min on 16 vCPUs (Intel Xeon)."]}}